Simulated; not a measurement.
{"formula": "Mg2Rh5GeP2", "space_group": "P4/mbm", "property": "Bader charges", "method": {"name": "r²SCAN, with Bader's analysis of the density", "program": "our DFT code", "known_error": "In our tests on over 100 crystals, our DFT code's and VASP's mean charges of an element differed by 0.01 e in the median, and by about 0.3 e at most, in perchlorates, where our DFT code's match a calculation with all the electrons."}, "notes": ["Sites are numbered by element in the order of the structure's list, and are given only where an element's atoms differ by 0.05 e or more.", "A Bader charge is not an oxidation state: in a salt it's usually smaller, and in an alloy it also counts how the atoms share the space.", "Our own script averages the atoms' charges, and gives any maximum of the density on a bond between two like atoms of a non-metal or metalloid to those atoms.", "Electrons between the atoms, as in an electride, count as an atom's unless the density has a maximum there."], "structure": {"cell": {"a": 9.239, "c": 3.372}, "sites": [["Mg", "4g", 0.1713, 0.6713, 0], ["Rh", "2c", 0, 0.5, 0.5], ["Rh", "8j", 0.074, 0.2077, 0.5], ["Ge", "2a", 0, 0, 0], ["P", "4g", 0.3711, 0.8711, 0]], "relaxed_in": "r²SCAN", "starting_structure": "a calculated one from the Alexandria database"}, "values": {"mean_charges_e": {"Mg": 1.66, "Rh": -0.56, "Ge": 0.14, "P": -0.33}, "charges_of_unlike_sites_e": {"Rh1": -0.6, "Rh2": -0.55}, "mean_basin_volumes_Å3": {"Mg": 5.5, "Rh": 18.1, "Ge": 15.1, "P": 13.6}}, "ground_state": {"method": "r²SCAN", "program": "our DFT code", "energy_above_hull_meV_per_atom": 54, "magnetic_order": "none"}, "run_times": {"this_property": ["Our DFT code, r²SCAN single point with Bader charges (20 atoms, 324 k-points): 35 s on 16 vCPUs (Intel Xeon)."]}}